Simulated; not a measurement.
{"formula": "Tl2Zr(PO4)2", "space_group": "P-3", "property": "orbital make-up of the electronic states", "method": {"name": "r²SCAN, with Löwdin's projections of the states", "program": "our DFT code", "known_error": "In our tests on 61 crystals, our DFT code and VASP agreed within 0.05 eV on a centre and 1 point on a share nine times in ten, but another choice of orbitals often changes a share by 10 to 60% of itself, and typically moves a centre by 0.1 eV, or by 0.3 for an early metal's d and 0.7 for a metal's p."}, "notes": ["Our DFT code projects the states on free atoms' orbitals, made orthogonal by Löwdin's method, and our own script averages over energy, so counts and shares are approximate.", "A shell's centre is the mean energy of the middle 80% of its filled states, over all its element's atoms, and its marks are the means around their 10% and 90% points. Its count includes its share of the bonds, so a formally empty shell has one too.", "What a shell has below the lowest energy that is counted, as in the 2s bands of N, O and F, is left out, so its count can be short.", "Energies are from the valence-band top, and states are counted down to −12 eV, or −17 for Tl 6s. A shell may have gaps between its marks, so its centre is a mean and needn't be a level. Weight in a distant band can pull a mark far out, and the centre too.", "The shares of the highest filled and the lowest empty state are means over any states that are degenerate with them. Those within 0.3 eV can differ, since a flatter band nearby can outweigh that state.", "The rest of the states lies in shells that aren't named, such as most elements' outer s, or in no orbital, as between the atoms. Most metals' empty p shells aren't projected on, so their neighbours' counts and shares take in part of that weight.", "These states are calculated without spin–orbit coupling, which would split Tl 6p.", "The remaining notes are on the crystal's structure and ground state.", "The gap in r²SCAN is typically 20 to 30% too narrow, by our tests.", "With spin–orbit coupling a gap in r²SCAN is usually too narrow, so it needn't be nearer the real one than the gap without."], "values": {"filled_shells": {"Tl 6s": {"electrons_per_atom": 1.9, "centre_eV": -2.29, "lower_mark_eV": -4.6, "upper_mark_eV": -0.2}, "Tl 6p": {"electrons_per_atom": 0.4, "centre_eV": -2.68, "lower_mark_eV": -5.1, "upper_mark_eV": -0.6}, "Zr 4d": {"electrons_per_atom": 1.7, "centre_eV": -3.95, "lower_mark_eV": -7.4, "upper_mark_eV": -1.1}, "P 3p": {"electrons_per_atom": 1.0, "centre_eV": -4.96, "lower_mark_eV": -6.0, "upper_mark_eV": -2.6}, "O 2p": {"electrons_per_atom": 5.0, "centre_eV": -2.56, "lower_mark_eV": -6.0, "upper_mark_eV": -0.3}}, "shares_within_0.3_eV_of_the_valence_band_top_percent": {"O 2p": 82, "Tl 6s": 14, "Tl 6p": 1, "Zr 4d": 1, "the rest": 2}, "shares_within_0.3_eV_of_the_conduction_band_bottom_percent": {"Tl 6p": 79, "O 2p": 6, "Zr 4d": 5, "Tl 6s": 1, "P 3p": 1, "the rest": 7}, "shares_of_the_highest_filled_state_percent": {"O 2p": 76, "Tl 6s": 20, "P 3p": 1, "the rest": 2}, "shares_of_the_lowest_empty_state_percent": {"Tl 6p": 79, "Zr 4d": 7, "O 2p": 5, "P 3p": 1, "the rest": 8}}, "structure": {"cell": {"a": 5.23, "c": 9.323}, "sites": [["Tl", "2d", "1/3", "2/3", 0.3549], ["Zr", "1a", 0, 0, 0], ["P", "2d", "1/3", "2/3", 0.8133], ["O", "2d", "1/3", "2/3", 0.6503], ["O", "6g", 0.097, 0.3613, 0.8702]], "relaxed_in": "r²SCAN", "starting_structure": "a calculated one, made by putting other elements into a structure from the Materials Project or the Crystallography Open Database and relaxing it with the learned potential PET-OMat"}, "ground_state": {"method": "r²SCAN", "program": "our DFT code", "energy_above_hull_meV_per_atom": 16, "magnetic_order": "none"}, "run_times": {"this_property": ["Our DFT code, r²SCAN single point with density of states (13 atoms, 108 k-points, 864-point k-mesh for the density of states): 21 s on 16 vCPUs (Intel Xeon)."]}}